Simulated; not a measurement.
{"property": "XPS core-level shifts at a defect", "host": "zircon, ZrSiO₄", "formula": "ZrSiO4", "space_group": "I4_1/amd", "defect": "Al on a site of Si next to F on a site of O", "symbol": "Al_Si–F_O(0)", "charge": 0, "series": ["Core-level shifts of Al in zircon, ZrSiO₄", "Core-level shifts of F in zircon, ZrSiO₄", "Core-level shifts of the host's atoms around a guest on a site of Si next to F on a site of O in zircon, ZrSiO₄"], "method": "Every value is calculated by DFT, and not measured, in the plane-wave PAW program VASP 6.6.1. The cell has 180 sites, on a lattice from r²SCAN in our DFT code, with one mean-value k-point, a cutoff of 410 eV and the PAW files Al_GW, F, O, Si_GW and Zr_sv. The start is the lowest state of this charge in an earlier search of many sites, shapes and spins, in r²SCAN and HSE06. Its relaxation is in the meta-GGA r²SCAN, as a closed shell. That state's bonds, charges and core levels are used to choose at most three atoms, within 5.5 Å of the defect. On that structure, r²SCAN, the screened hybrid HSE06 and the GGA PBEsol give each one's binding energy as the difference of two total energies (ΔSCF), without and with a whole core hole. Its electron leaves the cell, the valence electrons relax, and the atoms and the other core electrons are held. The hole has no spin, and there is no spin–orbit coupling. Such an energy holds a constant of the PAW file, so only its shift is given, from a reference in the same supercell. Our own code aligns each cell with the perfect one by its far atoms' core levels, and takes out the potential of a charged defect's images, as Kumagai and Oba's point charges (Phys. Rev. B 89, 195205) in the crystal's calculated static permittivity. Bader charges are from critic2, with the smooth valence density summed in the whole density's basins, so they can differ from all-electron ones. The warm-ups start from neutral atoms' density, which in a charged cell draws a harmless warning from VASP's mixer (BRMIX).", "definitions": "A positive shift is to a higher binding energy. It's that between two peaks of one sample, with one Fermi level, in the limit of few defects. A defect that moves the Fermi level also moves all the peaks together, which isn't counted. A charged defect's own potential is counted, with no screening by free carriers or by a nearby defect of the other sign. The initial-state part is from the Kohn–Sham core level in the ground state, and the screening part is the rest, which is negative where the electrons screen the hole better than at the reference. The final state is the one that an SCF with a closed shell reached, and there are no satellites, widths or intensities. Few atoms lie beside a dilute defect, so a shift doesn't show that its peak could be seen. A small v is a vacancy.", "lab_check": "This method missed its lab check, whose mark was a mean miss of 25%. On 36 shifts of a host's atom with one or two known bonds changed, r²SCAN's mean miss was 0.63 eV, or 56% of the measured shifts' mean size (59% in HSE06 and 52% in PBEsol). Of the 34 that were measured at 0.3 eV or more, it gave 33 the right sign and 1 almost no shift, but it gave the smaller shift of Si–H in silicon the wrong sign. All are lines of O, C, Si, Ge or As, so no metal's line was checked, and none was measured at a lone defect in a bulk crystal. They are of the same bond at a surface, at an interface or in a film, where its strain, screening and charge differ. Our shift was too large in 13 of the 14 where our defect was charged (mostly O–H), and too small in 15 of the 22 where it was neutral. On 6 shifts between two forms of a guest, mostly in heavily doped or implanted samples, r²SCAN's mean miss was 2.55 eV (89%), with every sign right. Most of that miss is from two shifts in SiO₂ between forms of opposite charge, which it made about 2.5 times too large.", "known_error": "In our tests in r²SCAN, a cell about twice as large moved 35 shifts at 16 charged defects by a mean 0.02 eV (1.5% of their mean size) and at most 0.08, and 12 shifts at 6 neutral ones by a mean 0.04 eV (6%) and at most 0.15, at a deep defect in silicon. A cutoff of 600 eV with harder PAW files for the light elements moved 20 shifts by a mean 0.01 eV (0.7%). Like atoms' core levels in the perfect cells differ by up to 0.04 eV, and mostly by under 0.01, so a shift of under 0.1 eV means little. Searching 61 defects again, with three times the random moves, found a lower state at 7 of their 183 stable charges (4%).", "notes": ["In our tests on a few gas molecules, the frozen core of this PAW file for Al put two Al 2p shifts a mean 0.15 eV (12%) off all-electron ΔSCF's in PySCF."], "lines": [{"line": "Al 2p", "atom": "Al1", "which": "the defect's own Al", "neighbours_in_r²SCAN": "3 O at 1.70 Å and 1 F at 1.76 Å", "Bader_charge_in_r²SCAN_e": 2.47, "against": "the line of Al_Si(-1) in the same crystal", "shift_eV": {"r²SCAN": 1.13, "HSE06": 1.16, "PBEsol": 1.07}, "agreement_between_methods": "The three methods agree on the sign. They span 0.09 eV, or 8% of their mean size.", "parts_in_r²SCAN_eV": {"initial_state": 1.01, "screening": 0.12}, "alignment_and_images_included_in_r²SCAN_eV": 0.25, "reference_sites_in_r²SCAN": [{"neighbours": "4 O at 1.73 Å", "Bader_charge_e": 2.46}]}, {"line": "F 1s", "atom": "F2", "which": "the defect's own F", "neighbours_in_r²SCAN": "1 Al at 1.76 Å and 2 Zr at 2.21 to 2.44 Å", "Bader_charge_in_r²SCAN_e": -0.85, "against": "the line of F_O(+1) in the same crystal", "shift_eV": {"r²SCAN": -1.13, "HSE06": -1.15, "PBEsol": -1.08}, "agreement_between_methods": "The three methods agree on the sign. They span 0.07 eV, or 6% of their mean size.", "parts_in_r²SCAN_eV": {"initial_state": -1.12, "screening": -0.01}, "alignment_and_images_included_in_r²SCAN_eV": -0.27, "reference_sites_in_r²SCAN": [{"neighbours": "1 Si at 1.68 Å and 2 Zr at 2.31 to 2.53 Å", "Bader_charge_e": -0.87}]}, {"line": "O 1s", "atom": "O3", "which": "the O whose bonds the defect changes most, or one of several such, which is on or near a site of its own, 1.7 Å from the nearest part of the defect", "neighbours_in_r²SCAN": "1 Al at 1.70 Å and 2 Zr at 2.05 to 2.22 Å", "Bader_charge_in_r²SCAN_e": -1.43, "against": "the line of O in the perfect crystal", "shift_eV": {"r²SCAN": -0.74, "HSE06": -0.76, "PBEsol": -0.7}, "agreement_between_methods": "The three methods agree on the sign. They span 0.06 eV, or 8% of their mean size.", "parts_in_r²SCAN_eV": {"initial_state": -0.62, "screening": -0.12}, "alignment_and_images_included_in_r²SCAN_eV": -0.01, "reference_sites_in_r²SCAN": [{"neighbours": "1 Si at 1.62 Å and 2 Zr at 2.13 to 2.28 Å", "Bader_charge_e": -1.48}]}], "structure_in_r²SCAN": {"shape": "One Al lies on a 4-fold site of Si, with 3 O at 1.70 Å and 1 F at 1.76 Å. One F lies on a 3-fold site of O, with 1 Al at 1.76 Å, 2 Zr at 2.21 to 2.44 Å and 8 O at 2.48 to 2.85 Å. Those two atoms are 1.76 Å apart.", "largest_force_eV_per_Å": 0.03, "triplet_above_the_closed_shell_at_this_structure_and_k_point_eV": 5.35, "nearest_and_most_shifted_atoms": {"columns": "atom, x, y and z (Å from the defect's middle), Bader charge (e), and initial-state shift (eV; Al 2p, F 1s, O 1s and Zr 3d) from its own site in the perfect crystal, or for one of the defect's own atoms from its reference", "rows": ["Al1 0.000 0.692 0.543 +2.47 +1.01", "F2 0.000 -0.691 -0.542 -0.85 -1.12", "O3 1.270 0.580 1.669 -1.43 -0.62", "O4 -1.269 0.579 1.671 -1.43 -0.62", "O5 0.002 1.808 -0.742 -1.44 -0.41", "Zr6 0.001 -2.851 -1.014 +2.75 +0.24", "Zr7 0.002 0.651 -2.577 +2.75 +0.07", "O8 0.003 -1.512 -2.880 -1.49 +0.03", "O9 -1.207 -2.739 0.899 -1.48 +0.09", "O10 1.212 -2.741 0.899 -1.48 +0.09", "O11 -2.067 0.537 -2.074 -1.49 +0.06", "O12 2.070 0.536 -2.074 -1.49 +0.06", "Zr13 0.000 0.566 3.492 +2.75 -0.20", "O14 2.081 -2.748 -1.428 -1.48 +0.06", "O15 -2.080 -2.747 -1.431 -1.48 +0.07", "O16 0.001 2.674 3.078 -1.49 -0.05", "Zr17 3.289 0.568 2.021 +2.74 -0.23", "Zr18 -3.288 0.573 2.024 +2.74 -0.24", "O19 0.008 -4.868 -0.587 -1.47 +0.29"]}, "references": {"Al_Si(-1)": "One Al lies on a 4-fold site of Si, with 4 O at 1.73 Å.", "F_O(+1)": "One F lies on a 3-fold site of O, with 1 Si at 1.68 Å and 2 Zr at 2.31 to 2.53 Å."}, "primitive_cell_Å": ["3.3114 3.3114 2.9940", "-3.3114 -3.3114 2.9940", "3.3114 -3.3114 -2.9940"], "supercell_matrix": [[-3, -2, -2], [2, 0, -1], [0, -1, 2]], "nearest_image_Å": 13.8}, "run_times": ["r²SCAN relaxation in VASP, with core levels and a triplet's single point, 3 runs (180 atoms): 1,541 to 1,967 s each on 16 vCPUs (AMD EPYC, Intel Xeon).", "r²SCAN relaxation of the perfect cell in VASP, with core levels (180 atoms): 726 s on 16 vCPUs (AMD EPYC).", "r²SCAN single point in VASP, and its Bader charges in critic2, 4 runs (180 atoms): 317 to 728 s each on 16 vCPUs (AMD EPYC, Intel Xeon).", "r²SCAN single points without a core hole and with each, in VASP, from a semilocal warm-up, 4 runs (180 atoms): 569 to 1,150 s each on 16 vCPUs (AMD EPYC).", "HSE06 single point without a core hole, in VASP, from a semilocal warm-up, 4 runs (180 atoms): 1,482 to 1,945 s each on 16 vCPUs (AMD EPYC, Intel Xeon).", "HSE06 single point with a core hole, in VASP, from a semilocal warm-up, 6 runs (180 atoms): 1,510 to 2,476 s each on 16 vCPUs (AMD EPYC, Intel Xeon).", "PBEsol single points without a core hole and with each, in VASP, from a semilocal warm-up, 4 runs (180 atoms): 354 to 784 s each on 16 vCPUs (AMD EPYC).", "PBEsol single point without a core hole, in VASP, from a semilocal warm-up (180 atoms): 254 s on 16 vCPUs (AMD EPYC)."]}